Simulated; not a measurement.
{"formula": "SrIrGe", "space_group": "P2_13", "property": "plasma frequency and Fermi velocity", "method": {"name": "r²SCAN", "program": "The DFT code and BoltzTraP2 26.3.1", "known_error": "In our tests on 28 metals, its plasma frequencies missed the measured ones by 13% in the median and were mostly too high, most of all in the magnets Fe and FeSn, at 1.7 and 2.6 times the measured."}, "notes": ["BoltzTraP2 interpolated the bands from 48 irreducible k-points. The sums over the Fermi surface are at 300 K, without spin–orbit coupling. The plasma frequency is Drude's, unscreened. All electrons are taken to have one mean free path λ, which isn't calculated. Correlations that make electrons heavier are left out."], "caution": "The crystal's structure or ground state is in some doubt; see the notes after the results.", "values": {"plasma_frequency_eV": 3.42, "rms_fermi_velocity_1e5_m_per_s": 3.75, "resistivity_times_mean_free_path_1e-16_ohm_m2": 18.3}, "structure": {"cell": {"a": 6.601}, "sites": [["Sr", "4a", 0.106, 0.106, 0.106], ["Ir", "4a", 0.8337, 0.8337, 0.8337], ["Ge", "4a", 0.4067, 0.4067, 0.4067]], "relaxed_in": "r²SCAN", "starting_structure": "a calculated one from the Alexandria database"}, "ground_state": {"method": "r²SCAN", "program": "dft", "energy_above_hull_meV_per_atom": 23, "magnetic_order": "none"}, "notes_on_the_results": {"notes": ["On their own k-mesh, these sums have 0.77 states per eV and atom at the Fermi level.", "The remaining notes are on the crystal's structure and ground state.", "Another structure of this formula, one from Alexandria in space group P4/nmm, lies 11 meV per atom below the crystal."]}, "run_times": {"this_property": ["r²SCAN single point with band energies (12 atoms, 250 k-points, bands at 22 k-points): 29 s on 4 vCPUs (Intel Xeon).", "r²SCAN single point with band energies, 2 runs (12 atoms, 250 k-points): 23 s (bands at 48 k-points) and 44 s (bands at 320 k-points) on 16 vCPUs (Intel Xeon).", "BoltzTraP2, band interpolation and Boltzmann transport, 2 runs (12 atoms): 4 s (5 bands, 22 irreducible k-points) and 4 s (6 bands, 48 irreducible k-points) on 4 vCPUs (AMD EPYC).", "Together these used 20 vCPU-minutes."]}}